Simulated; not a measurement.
{"formula": "AgTiF6", "space_group": "C2/m", "property": "Bader charges", "method": {"name": "r²SCAN+rVV10, with Bader's analysis of the density", "program": "our DFT code", "known_error": "In our tests on over 100 crystals, our DFT code's and VASP's mean charges of an element differed by 0.01 e in the median, and by about 0.3 e at most, in perchlorates, where our DFT code's match a calculation with all the electrons."}, "notes": ["A Bader charge is not an oxidation state: in a salt it's usually smaller, and in an alloy it also counts how the atoms share the space.", "Our own script averages the atoms' charges, and gives any maximum of the density on a bond between two like atoms of a non-metal or metalloid to those atoms.", "The remaining notes are on the crystal's structure and ground state.", "Without a U, the gap in r²SCAN+rVV10 of a compound with moments on an open d shell can be several times too narrow.", "r²SCAN+rVV10 can choose the wrong magnetic order, or give one to a crystal that really has none."], "caution": "The crystal's structure or ground state is in some doubt; see the notes after the results.", "values": {"mean_charges_e": {"Ag": 1.38, "Ti": 2.55, "F": -0.65}, "mean_basin_volumes_Å3": {"Ag": 15.3, "Ti": 6.5, "F": 14.6}}, "structure": {"cell": {"a": 8.528, "b": 5.664, "c": 5.111, "beta": 117.34}, "sites": [["Ag", "2a", 0, 0, 0], ["Ti", "2d", 0, 0.5, 0.5], ["F", "4i", 0.2787, 0, 0.474], ["F", "8j", 0.0759, 0.2642, 0.795]], "relaxed_in": "r²SCAN+rVV10", "starting_structure": "a calculated one from the Alexandria database"}, "ground_state": {"method": "r²SCAN+rVV10", "program": "our DFT code", "energy_above_hull_meV_per_atom": 13, "magnetic_order": "antiferromagnetic"}, "notes_on_the_results": {"notes": ["The remaining notes are on the crystal's structure and ground state.", "Another structure of this formula, a measured one (COD 1509334) in space group P-1, lies 13 meV per atom below the crystal."]}, "run_times": {"this_property": ["Our DFT code, r²SCAN+rVV10 single point with Bader charges (16 atoms, 196 k-points, spin-polarised): 18 s on 16 vCPUs (AMD EPYC)."]}}